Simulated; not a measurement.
{"formula": "C12H18Br4", "space_group": "Cc", "property": "point defect", "of": {"defect": "S on Br's site", "site": ["Br", "4a", 0.2901, 0.46, 0.6397]}, "method": {"name": "r²SCAN+rVV10 supercell at one k-point, searched from several starting structures in PBEsol, corrected for its size, and set against HSE06's band edges", "program": "VASP 6.6.1, with our DFT code for the band edges and the permittivity, and pydefect 0.10.1 for the correction", "known_error": "Twenty-four acceptors' levels were 0.26 eV from measured ones on average, and mostly too deep; formation energies were 0.5 eV off for Schottky and Frenkel pairs, nearly all in halides, and a like calculation of neutral oxygen vacancies was 0.8 eV off."}, "notes": ["Charges from +1 to −1 were calculated, in a supercell of 204 atoms whose images lie 11.4 Å apart. There, at one mean-value k-point, away from Γ, VASP relaxed 14 defect structures with PBEsol, and then, with r²SCAN+rVV10, the best at each charge that the defect held. A relaxation stops, often at its first step in the second functional, once it is predicted to gain under 4 meV more in the first or 8 meV in the second, and that gain is counted. One that runs out of steps may have up to 50 meV left. The size correction (after Kumagai and Oba) uses a static permittivity of 2.9 to 3.2 by axis. Of three sites it is on the one that is lowest at a charge of −1, by 0.03 and 0.13 eV in PBEsol. Its other charges were started only there, and on another site its levels may differ. Of the four sites that Br has, only three were calculated.", "The remaining notes are on the crystal's structure and ground state.", "In a crystal of molecules, the gap in r²SCAN+rVV10 was typically 35 to 45% narrower than by G₀W₀ in our tests."], "caution": "Some of these results are doubtful; see the notes after them.", "structure": {"cell": {"a": 6.545, "b": 31.113, "c": 7.548, "beta": 108.2}, "sites": [["C", "4a", 0, 0.0491, 0], ["C", "4a", 0.0085, 0.0815, 0.685], ["C", "4a", 0.1967, 0.1051, 0.2447], ["C", "4a", 0.2086, 0.1086, 0.7373], ["C", "4a", 0.2106, 0.0658, 0.1306], ["C", "4a", 0.2081, 0.1514, 0.7276], ["C", "4a", 0.3346, 0.1904, 0.0943], ["C", "4a", 0.3914, 0.2121, 0.9366], ["C", "4a", 0.3915, 0.4221, 0.3332], ["C", "4a", 0.4026, 0.1796, 0.7861], ["C", "4a", 0.4097, 0.1286, 0.3313], ["C", "4a", 0.4786, 0.1535, 0.1872], ["H", "4a", 0.0342, 0.3948, 0.899], ["H", "4a", 0.021, 0.017, 0.9513], ["H", "4a", 0.0443, 0.2709, 0.4905], ["H", "4a", 0.0487, 0.34, 0.3345], ["H", "4a", 0.0436, 0.0492, 0.6457], ["H", "4a", 0.0539, 0.1681, 0.6786], ["H", "4a", 0.0766, 0.1268, 0.1556], ["H", "4a", 0.1312, 0.0956, 0.3552], ["H", "4a", 0.1702, 0.1782, 0.043], ["H", "4a", 0.2333, 0.4362, 0.2646], ["H", "4a", 0.2682, 0.2361, 0.8747], ["H", "4a", 0.3184, 0.0707, 0.0474], ["H", "4a", 0.3629, 0.0918, 0.784], ["H", "4a", 0.3642, 0.3899, 0.3804], ["H", "4a", 0.3941, 0.1505, 0.4391], ["H", "4a", 0.3921, 0.4044, 0.0615], ["H", "4a", 0.4161, 0.1984, 0.6675], ["H", "4a", 0.4901, 0.132, 0.0766], ["Br", "4a", 0.2785, 0.3263, 0.7948], ["Br", "4a", 0.2901, 0.46, 0.6397], ["Br", "4a", 0.3119, 0.2344, 0.2777], ["Br", "4a", 0.3645, 0.02, 0.3069]], "relaxed_in": "r²SCAN+rVV10", "starting_structure": "a measured one from the Crystallography Open Database"}, "values": {"host_band_gap_eV": 5.36, "stable_charges": [1, 0, -1], "transition_levels": [{"charges": "+1/0", "above_valence_band_eV": 0.03, "below_conduction_band_eV": 5.33}, {"charges": "0/-1", "above_valence_band_eV": 2.78, "below_conduction_band_eV": 2.57}], "formation_energy_with_fermi_level_at_valence_band_top_eV": {"+1": 1.48, "0": 1.51, "-1": 4.29}, "formation_energy_with_fermi_level_in_mid_gap_eV": 1.51, "growth_for_these_energies": {"chemical_potentials_from_elements_at_0_K_eV": {"S": -0.09, "Br": -0.21}, "in_equilibrium_with": ["the phases into which the crystal would decompose, in its place", "elemental C", "solid HBr from the Materials Project", "solid CH₄ from the Materials Project", "solid H₃SBr from OQMD"]}, "unpaired_electrons": {"+1": 0, "0": 1, "-1": 0}, "capture_of_a_carrier": {"charge_before": -1, "captures": "hole", "zero_phonon_line_eV": 2.78, "relaxation_energy_eV": 0.23, "mean_phonon_energy_meV": 82, "huang_rhys_factor": null, "classical_barrier_to_nonradiative_capture_eV": 7.27, "emission_peak_if_radiative_eV": 2.56, "emission_width_at_300_K_eV": 0.33}}, "ground_state": {"method": "r²SCAN+rVV10", "program": "our DFT code", "energy_above_hull_meV_per_atom": 88, "magnetic_order": "none"}, "notes_on_the_results": {"notes": ["Aligned by the mean electrostatic potential, HSE06's valence-band top lies 0.48 eV below r²SCAN+rVV10's, and its conduction-band bottom 0.47 eV above r²SCAN+rVV10's, whose gap is 4.41 eV with the supercell's settings. Unless it is said below, a deep level stays put while those edges move, so its depth changes by that edge's shift.", "At a charge of −1, it has 1 C at 1.82 Å, where Br had 1 C at 2.00 Å. At a charge of 0, with one unpaired electron and 87% of the atoms' spin on one S, it has 1 C at 1.80 Å, where Br had 1 C at 2.00 Å. At a charge of +1, it has 1 C at 1.85 Å and 1 Br at 2.20 Å, where Br had 1 C at 2.00 Å, and lies 1.0 Å off the site, and one Br atom has moved 1.6 Å towards the defect's site.", "By these energies the crystal can't form from Br₂ and H₂ at 1000 K and 1 bar (−1.08 eV for Br and −0.71 eV for H), so, of the growths that its competing phases allow, the one that needs the least of those gases is taken, whether or not it is the best. These energies put the crystal 88 meV per atom above its competing phases of other formulas, so it is taken as level with them, which narrows the chemical potentials' range or fixes them.", "At a charge of −1 the defect can capture a hole from the valence-band top, which frees 2.78 eV. The atoms then move, by 3.4 amu^½ Å in mass-weighted distance, and give 0.23 eV to phonons, so the emission peaks at 2.56 eV. Of that relaxation, 0.04 eV is the correction for the cell's size, mostly for the ions' polarisation beyond it. The motion and its forces are only those within the cell. By the forces that set off that motion, the phonons' mean energy is 82 meV, and so the Huang–Rhys factor is 2.7. That makes the band 0.32 eV wide at half its height in the cold, and 0.33 eV at 300 K. The two states' parabolas cross 7.3 eV up, which is the classical barrier to capture without light. Any error in HSE06's gap passes into these energies. Stiff modes rule the phonons' mean energy, and far softer ones the atoms' motion, so that Huang–Rhys factor can't be trusted. The hole is taken from its band's edge, though by this method it first traps itself in this crystal, by perhaps 0.18 eV, which would lower the zero-phonon line by as much. In our tests in GaN, this method's emission peaks were 0.15 to 0.9 eV too low.", "With the Fermi level less than 1.06 eV below the conduction-band bottom its energy is below zero, so it would form until it had pushed the Fermi level back. No growth is in equilibrium with so unstable a crystal. Its own atoms' chemical potentials are on average 0.09 eV higher than those that are used, and one element's may be many times that, which would shift the formation energies, but not the levels.", "The level (+1/0) lies inside r²SCAN's own valence band, and would leave the gap if it moved with that edge to HSE06's. The level (+1/0) lies so near the valence-band top that the charge +1 may not be stable. By this method, the last hole at a charge of +1 is bound hardly more deeply, if at all, than one that traps itself in the perfect crystal, which gains perhaps 0.18 eV with its self-interaction avoided. So it may belong or pass to the host, and that charge may not be stable. Only the nearest neighbours are listed, so longer bonds may be left out. HSE06 often makes so wide a gap too narrow, by a few tenths of an eV or, in the widest, by over 2 eV, so levels may lie further from one edge or both than is given, and one just inside the true gap may be missed. The edges' error also passes into the formation energies of charged states, and of those with a shallow or localised carrier."]}, "run_times": {"this_property": ["Our DFT code, r²SCAN single point, 2 runs (68 atoms): 12 s (15 k-points) and 27 s (60 k-points) on 16 vCPUs (AMD EPYC).", "Our DFT code, r²SCAN single point with band energies, 3 runs (68 atoms): from 17 s (15 k-points, bands at 13 k-points) to 29 s (15 k-points, bands at 35 k-points) on 16 vCPUs (AMD EPYC), summing to 65 s.", "Our DFT code, HSE06 single point with band energies (68 atoms, 9 k-points, bands at 2 k-points): 2.0 min on 32 vCPUs (AMD EPYC).", "Our DFT code, r²SCAN DFPT Γ-point phonons, permittivity and Born charges with their ground state (68 atoms, 15 k-points, further k-points of its own for the field's response): 5.5 min on 16 vCPUs (AMD EPYC).", "pydefect, finite-size charge corrections, 14 runs: 2 to 4 s each on 4 vCPUs, summing to 38 s.", "Its runs, timed or not, include those on the perfect crystal, and any on an element, but not those behind its hull of competing phases."]}}